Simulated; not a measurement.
{"formula": "BaHfN2", "space_group": "P4/nmm", "property": "point defect", "of": {"defect": "interstitial N"}, "method": {"name": "HSE06 supercell at one k-point, with the atoms held where r²SCAN left them after a search in PBEsol, and corrected for its size", "program": "VASP 6.6.1, with our DFT code for the band gap and the permittivities, and pydefect 0.10.1 for the correction", "known_error": "This sort of defect wasn't checked systematically, but donors' levels deeper than 0.1 eV were 0.3 eV from measured ones on average, and anion vacancies' 0.5 eV."}, "notes": ["Charges from +3 to −3 were calculated, in a supercell of 64 atoms whose images lie 11.7 Å apart. There, at one mean-value k-point, away from Γ, VASP relaxed 25 defect structures with PBEsol, and then, with r²SCAN, the best at each charge that the defect held. A relaxation stops, often at its first step in the second functional, once it is predicted to gain under 4 meV more in the first or 8 meV in the second, and that gain is counted. One that runs out of steps may have up to 50 meV left. The size correction (after Kumagai and Oba) uses a static permittivity of 20 to 31 by axis.", "Each charge's spin was chosen in PBEsol, at a k-point that splits degenerate levels, so a higher one may be the true one. Only its likeliest places were calculated, so a lower one may have been missed. Only the nearest neighbours are listed, so longer bonds may be left out.", "The remaining notes are on the crystal's structure and ground state.", "The gap in r²SCAN is typically 20 to 30% too narrow, by our tests."], "caution": "Some of these results are doubtful; see the notes after them.", "structure": {"origin_choice": 2, "cell": {"a": 4.132, "c": 8.394}, "sites": [["Ba", "2c", 0.25, 0.25, 0.3486], ["Hf", "2c", 0.25, 0.25, 0.9145], ["N", "2a", 0.75, 0.25, 0], ["N", "2c", 0.25, 0.25, 0.679]], "relaxed_in": "r²SCAN", "starting_structure": "a calculated one from the Materials Project"}, "values": {"host_band_gap_eV": 2.29, "stable_charges": [1, 0, -1], "further_charges_may_be_stable": true, "transition_levels": [{"charges": "+1/0", "above_valence_band_eV": 1.13, "below_conduction_band_eV": 1.16}, {"charges": "0/-1", "above_valence_band_eV": 1.35, "below_conduction_band_eV": 0.94}]}, "ground_state": {"method": "r²SCAN", "program": "our DFT code", "energy_above_hull_meV_per_atom": 0, "magnetic_order": "none"}, "notes_on_the_results": {"notes": ["VASP then ran HSE06 on eight of the defect's structures and on the perfect cell, with the atoms held. Those are the states that were stable in r²SCAN or might become so, and the hybrid hasn't tested any other charge. The valence-band top is the perfect cell's highest level, moved by r²SCAN's step from its k-point to the true top, and the gap of 2.3 eV is HSE06's by our DFT code. These values leave out spin–orbit coupling, which narrows the ground state's gap by 0.07 eV.", "The study in r²SCAN has these doubts. At a charge of +3, but for the move of the valence-band top to HSE06's, holes are bound hardly more deeply than in the perfect crystal, if at all, and may lie on the host. So that charge isn't counted. The charge +2 misses being stable by 0.33 eV. But its hole is taken to move with the valence-band top from r²SCAN to HSE06, which adds 0.46 eV, while those at +3 aren't, in much the same structure. So it may be stable, and its energy and levels aren't settled. Whether a charge more positive than +1 is stable isn't known, since that turns on an energy that this method can't give. The hybrid ran only on its structures, so a level beside a charge of +3 isn't settled here either.", "As the Fermi level rises through the gap, the defect's charge goes from +1 to 0, then −1. (+1/0) lies 1.13 eV above the valence-band top and 1.16 eV below the conduction-band bottom. (0/−1) lies 1.35 eV above the valence-band top and 0.94 eV below the conduction-band bottom.", "Counting from the valence-band top, the study from r²SCAN's energies, in the same gap, has (+3/+1) at 0.08 eV; (+1/0) at 1.11 eV; (0/−1) at 1.31 eV. Not all of that study's levels are settled.", "At a charge of −1, it has 1 N at 1.34 Å. At a charge of 0, with one unpaired electron and 70% of the atoms' spin on two N, it has 1 N at 1.29 Å. At a charge of +1, with two unpaired electrons and 73% of the atoms' spin on two N, it has 1 N at 1.23 Å.", "At a charge of +2, HSE06 leaves a force of 1.6 eV/Å, net of any in the perfect cell, on an atom of a localised state that misses being stable by 0.13 eV, so that state might gain up to some tenths of an eV by relaxing.", "The charge 0 is stable by only 0.11 eV, which is within this method's error, so it may not be stable at all."]}, "run_times": {"this_property": ["Our DFT code, r²SCAN single point (8 atoms, 64 k-points): 10 s on 4 vCPUs (Intel Xeon Platinum 8488C).", "Our DFT code, HSE06 single point with band energies (8 atoms, 64 k-points, bands at 1 k-point): 25 s on 16 vCPUs (AMD EPYC).", "Our DFT code, r²SCAN single point with band energies (8 atoms, 128 k-points, bands at 4 k-points): 8 s on 4 vCPUs (AMD EPYC).", "Our DFT code, r²SCAN DFPT Γ-point phonons, permittivity and Born charges with their ground state (8 atoms, 100 k-points, further k-points of its own for the field's response): 25 s on 16 vCPUs (AMD EPYC).", "pydefect, finite-size charge corrections, 40 runs: 2 to 3 s each on 4 vCPUs (Intel Xeon), summing to 85 s.", "Its runs, timed or not, include those on the perfect crystal, and the semilocal search for the defect's structures."]}}